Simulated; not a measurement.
{"material": "V₃B₂ on 6H-SiC(0001)", "family": "contacts to silicon carbide", "design": {"semiconductor": "6H-SiC", "face": "(0001)", "contact": "V3B2"}, "name": "V₃B₂ on 6H-SiC(0001)", "semiconductor": "6H-SiC", "semiconductor_face": "(0001)", "contact": "V3B2", "contact_structure": "relaxed from COD 1510850", "contact_space_group": "P4/mbm", "spin": "none, so any magnetic order is left out", "terminating_element": null, "segregated_element": null, "method": "Periodic cells of alternating semiconductor and contact, each with two interfaces and its own orientation of the contact, which takes the strain. The learned potential PET-MAD chose each cell's endings and arrangement. Our DFT code then relaxed all but the semiconductor's middle in r²SCAN (PAW, 480 eV). A barrier joins r²SCAN's Fermi level to the bulk's HSE06 band edges through the electrostatic potential in that middle, with spin–orbit coupling in the valence edge. It is the named face's, and the interface energy is the mean of that face's and the opposite one's. The interface energy is against the bulk semiconductor and the strained contact, whose strain energy is the learned potential's, at the chemical potentials given, which are in the middle of any range that is left free, and against the pure element for any added atoms. That with no reservoir has each cell at the potentials that favour it least, of those that the two crystals allow. A relaxation has settled once its forces are under 0.12 eV/Å and the next step promises under 0.03 eV, or once they are under 0.35 eV/Å and two steps have gained under 0.03 eV.", "check_against_measurements": {"summary": "This method failed its comparison with measurements on such contacts. Against 8 published barriers of cleanly laid or reacted contacts on bare 6H-SiC, it was 0.39 eV off (root mean square), and 0.18 eV too high on average. Seven more, on oxygen-covered 3C-SiC, were 0.71 eV too low. Over all 15, the difference between two contacts was 0.51 eV off, which is worse than the 0.41 eV of predicting none, and had the right sign in only 12 of 23 pairs that differ by 0.2 eV or more. Most compounds, and interface energies, are unchecked. The calculated gaps are 0.11 to 0.14 eV under the measured ones in Hara's thesis (Kyoto University). So these values are this method's, and aren't known to be a real contact's.", "properties": {}}, "notes": ["with one cell, the barrier is that of the arrangement found, and another search could give a different one", "on this polar face the barrier is rough, as the potential's slope in the semiconductor's middle is followed in a straight line to the face", "every interface is clean and at 0 K; the search lets the outer 3 to 4 Å of each crystal mix, which for a reactive metal can take up most or all of the contact, as that may be only 11 Å thick", "the search is short and can miss the lowest arrangement, and the barriers have no image lowering or band bending", "the k-mesh is shifted to leave out the zone's centre, so states at a band's very edge aren't sampled; a negative barrier means that the Fermi level lies in the band, and its size is rough", "VASP supplied the band edges' small steps from the k-mesh to the true extrema, and the spin–orbit shift", "the search could add or remove outer atoms, so the element that meets the contact needn't be the one that usually ends this face"], "electron_barrier_eV": 0.69, "hole_barrier_eV": 2.22, "hse06_band_gap_eV": 2.91, "interface_energy_J_per_m2": 2.69, "interface_energy_with_no_reservoir_J_per_m2": 2.95, "values_are": "means over the cells", "cells_without_a_result": 0, "barrier_standard_error_eV": 0.27, "barrier_standard_error_is": "from the 0.27 eV by which such a contact's cells usually scatter", "chemical_potentials_against_the_elements_eV": {"Si": -0.36, "C": -0.36, "V": -0.66, "B": -0.99}, "cells": [{"contact_face": "(100)", "contact_strains_percent": [2.4, -6.5], "area_angstrom2": 32.8, "formula": "C36B22Si39V33", "electron_barrier_eV": 0.69, "hole_barrier_eV": 2.22, "interface_energy_J_per_m2": 2.69, "rough_electron_barrier_at_the_opposite_face_eV": 1.42, "k_mesh": [6, 6, 1], "largest_force_eV_per_angstrom": 0.062, "relaxation_settled": true, "thickest_mixed_layer_angstrom": 0.0, "contact_atoms": 55, "contact_atoms_over_3.6_angstrom_from_the_semiconductors": 39, "structure_from_the_learned_potential": {"lattice_angstrom": [[6.153, 0.0, 0.0], [-3.077, 5.329, 0.0], [3.081, -1.252, 40.112]], "species": ["V", "V", "B", "B", "V", "V", "V", "V", "B", "B", "V", "Si", "Si", "Si", "C", "C", "C", "C", "Si", "Si", "Si", "Si", "C", "C", "C", "C", "Si", "Si", "Si", "Si", "C", "C", "C", "C", "Si", "Si", "Si", "Si", "C", "C", "C", "C", "Si", "Si", "Si", "Si", "C", "C", "C", "C", "Si", "Si", "Si", "Si", "C", "C", "C", "C", "Si", "Si", "Si", "Si", "C", "C", "C", "C", "Si", "Si", "Si", "Si", "C", "C", "C", "C", "Si", "Si", "Si", "Si", "C", "C", "C", "C", "Si", "Si", "Si", "Si", "V", "V", "B", "B", "V", "V", "B", "B", "V", "V", "V", "V", "B", "B", "V", "V", "B", "B", "V", "V", "V", "V", "B", "B", "V", "V", "B", "B", "V", "V", "V", "V", "B", "B", "V", "V", "B", "B", "V", "V", "V", "V", "B", "B"], "cartesian_positions_angstrom": [[3.077, 0.465, -15.58], [0.001, 0.473, -15.576], [3.078, 3.73, -15.05], [0.001, 3.707, -14.943], [1.558, 2.204, -14.585], [4.596, 2.204, -14.585], [1.57, 4.762, -13.836], [-1.567, 4.761, -13.835], [0.001, 1.065, -13.398], [3.077, 0.949, -13.346], [0.003, 3.26, -12.556], [3.07, 3.339, -12.394], [4.651, 1.188, -12.13], [1.504, 1.187, -12.129], [-0.0, 3.539, -10.461], [3.075, 3.513, -10.432], [4.619, 0.907, -10.304], [1.534, 0.906, -10.304], [1.524, 4.413, -9.827], [-1.525, 4.412, -9.828], [-0.001, 1.821, -9.712], [3.076, 1.788, -9.695], [1.54, 4.433, -7.906], [-1.542, 4.432, -7.905], [-0.001, 1.785, -7.843], [3.076, 1.78, -7.838], [3.075, 5.322, -7.256], [-0.001, 5.316, -7.252], [1.536, 2.673, -7.225], [-1.538, 2.672, -7.225], [-0.001, -0.003, -5.354], [4.614, 2.668, -5.337], [3.075, -0.004, -5.352], [1.537, 2.668, -5.337], [1.538, 4.442, -4.72], [3.076, 1.775, -4.721], [-1.54, 4.442, -4.72], [-0.001, 1.775, -4.721], [1.538, 4.441, -2.831], [3.077, 1.776, -2.831], [-1.538, 4.441, -2.831], [0.0, 1.776, -2.831], [0.0, 3.553, -2.204], [1.538, 0.888, -2.204], [3.077, 3.553, -2.204], [4.615, 0.888, -2.204], [0.0, 3.553, -0.317], [1.538, 0.888, -0.317], [3.077, 3.553, -0.317], [4.615, 0.888, -0.317], [0.0, 0.0, 0.314], [4.615, 2.664, 0.314], [3.077, 0.0, 0.314], [1.538, 2.664, 0.314], [0.0, 0.0, 2.206], [4.615, 2.664, 2.206], [3.077, 0.0, 2.206], [1.538, 2.664, 2.206], [0.0, 3.553, 2.831], [1.538, 0.888, 2.831], [3.077, 3.553, 2.831], [4.615, 0.888, 2.831], [0.0, 3.552, 4.72], [1.538, 0.89, 4.73], [3.076, 3.552, 4.719], [4.615, 0.89, 4.73], [1.538, 4.437, 5.339], [3.076, 1.781, 5.349], [-1.539, 4.437, 5.338], [-0.001, 1.782, 5.35], [-1.538, 4.434, 7.23], [1.538, 4.434, 7.231], [3.077, 1.785, 7.254], [0.0, 1.785, 7.254], [-3.076, 5.324, 7.837], [-0.0, 5.325, 7.837], [1.539, 2.67, 7.887], [-1.538, 2.671, 7.887], [-0.002, 5.318, 9.712], [3.074, 5.318, 9.712], [1.537, 2.664, 9.811], [4.613, 2.664, 9.811], [3.076, 1.718, 10.371], [-0.001, 1.718, 10.371], [-1.54, 4.491, 10.414], [1.537, 4.491, 10.414], [-1.537, 2.769, 12.124], [1.54, 2.769, 12.124], [3.077, 1.332, 12.455], [0.0, 1.332, 12.455], [0.003, 4.539, 12.864], [3.079, 4.539, 12.864], [0.002, 2.501, 13.693], [3.079, 2.501, 13.693], [4.618, 0.886, 14.002], [1.541, 0.886, 14.002], [1.541, 3.575, 14.873], [-1.535, 3.575, 14.873], [0.003, 5.119, 15.194], [3.08, 5.119, 15.194], [3.08, 1.867, 15.881], [0.003, 1.867, 15.881], [3.08, 3.951, 16.51], [0.003, 3.951, 16.51], [4.618, 0.182, 16.868], [1.542, 0.182, 16.868], [1.541, 2.849, 17.75], [-1.535, 2.849, 17.75], [0.003, 1.284, 18.099], [3.08, 1.284, 18.099], [3.081, 4.533, 18.747], [0.004, 4.534, 18.747], [3.08, 2.454, 19.402], [0.004, 2.454, 19.401], [4.618, 0.891, 19.749], [1.543, 0.891, 19.749], [1.543, 3.557, 20.631], [-1.535, 3.557, 20.631], [3.08, 5.118, 20.98], [0.004, 5.117, 20.981], [3.081, 1.867, 21.632], [0.004, 1.869, 21.624], [3.081, 3.951, 22.284], [0.004, 3.949, 22.285], [4.618, 0.183, 22.634], [1.543, 0.183, 22.634], [1.549, 2.843, 23.491], [-1.541, 2.843, 23.491], [0.004, 1.273, 23.848], [3.081, 1.28, 23.879]]}, "structure_relaxed_in_r2scan": {"lattice_angstrom": [[6.153, 0.0, 0.0], [-3.077, 5.329, 0.0], [3.081, -1.22, 40.105]], "species": ["V", "V", "B", "B", "V", "V", "V", "V", "B", "B", "V", "Si", "Si", "Si", "C", "C", "C", "C", "Si", "Si", "Si", "Si", "C", "C", "C", "C", "Si", "Si", "Si", "Si", "C", "C", "C", "C", "Si", "Si", "Si", "Si", "C", "C", "C", "C", "Si", "Si", "Si", "Si", "C", "C", "C", "C", "Si", "Si", "Si", "Si", "C", "C", "C", "C", "Si", "Si", "Si", "Si", "C", "C", "C", "C", "Si", "Si", "Si", "Si", "C", "C", "C", "C", "Si", "Si", "Si", "Si", "C", "C", "C", "C", "Si", "Si", "Si", "Si", "V", "V", "B", "B", "V", "V", "B", "B", "V", "V", "V", "V", "B", "B", "V", "V", "B", "B", "V", "V", "V", "V", "B", "B", "V", "V", "B", "B", "V", "V", "V", "V", "B", "B", "V", "V", "B", "B", "V", "V", "V", "V", "B", "B"], "cartesian_positions_angstrom": [[3.075, 0.448, -15.608], [-0.002, 0.453, -15.592], [3.077, 3.695, -15.037], [-0.001, 3.695, -14.967], [1.55, 2.183, -14.606], [4.606, 2.183, -14.607], [1.569, 4.75, -13.857], [-1.569, 4.749, -13.858], [-0.0, 1.067, -13.4], [3.076, 0.893, -13.376], [0.001, 3.286, -12.569], [3.076, 3.374, -12.379], [4.644, 1.125, -12.137], [1.508, 1.124, -12.136], [0.0, 3.54, -10.438], [3.077, 3.519, -10.433], [4.617, 0.91, -10.31], [1.537, 0.909, -10.309], [1.52, 4.413, -9.822], [-1.52, 4.412, -9.822], [0.0, 1.826, -9.719], [3.077, 1.792, -9.702], [1.542, 4.438, -7.899], [-1.542, 4.438, -7.899], [0.0, 1.784, -7.843], [3.077, 1.784, -7.84], [3.077, 5.326, -7.254], [0.0, 5.321, -7.253], [1.537, 2.675, -7.228], [-1.536, 2.675, -7.228], [0.0, -0.0, -5.35], [4.615, 2.669, -5.337], [3.077, -0.001, -5.351], [1.539, 2.67, -5.337], [1.539, 4.444, -4.721], [3.077, 1.777, -4.722], [-1.539, 4.444, -4.72], [0.0, 1.777, -4.722], [1.538, 4.441, -2.831], [3.077, 1.776, -2.831], [-1.538, 4.441, -2.831], [0.0, 1.776, -2.831], [0.0, 3.553, -2.204], [1.538, 0.888, -2.204], [3.077, 3.553, -2.204], [4.615, 0.888, -2.204], [0.0, 3.553, -0.317], [1.538, 0.888, -0.317], [3.077, 3.553, -0.317], [4.615, 0.888, -0.317], [0.0, 0.0, 0.314], [4.615, 2.664, 0.314], [3.077, 0.0, 0.314], [1.538, 2.664, 0.314], [0.0, 0.0, 2.206], [4.615, 2.664, 2.206], [3.077, 0.0, 2.206], [1.538, 2.664, 2.206], [0.0, 3.553, 2.831], [1.538, 0.888, 2.831], [3.077, 3.553, 2.831], [4.615, 0.888, 2.831], [0.0, 3.547, 4.718], [1.538, 0.883, 4.729], [3.077, 3.547, 4.718], [4.615, 0.883, 4.729], [1.539, 4.429, 5.343], [3.077, 1.776, 5.349], [-1.538, 4.429, 5.343], [0.0, 1.776, 5.35], [-1.538, 4.42, 7.234], [1.539, 4.42, 7.234], [3.077, 1.775, 7.247], [0.0, 1.775, 7.247], [-3.076, 5.316, 7.842], [0.001, 5.316, 7.842], [1.539, 2.651, 7.891], [-1.538, 2.652, 7.891], [0.001, 5.302, 9.71], [3.078, 5.302, 9.71], [1.539, 2.625, 9.814], [4.616, 2.625, 9.814], [3.077, 1.689, 10.391], [0.001, 1.688, 10.391], [-1.537, 4.462, 10.426], [1.54, 4.462, 10.426], [-1.54, 2.778, 12.138], [1.537, 2.778, 12.138], [3.075, 1.332, 12.464], [-0.002, 1.332, 12.464], [0.003, 4.558, 12.878], [3.079, 4.558, 12.879], [0.002, 2.52, 13.694], [3.078, 2.52, 13.694], [4.618, 0.914, 14.033], [1.54, 0.914, 14.034], [1.541, 3.602, 14.886], [-1.536, 3.602, 14.886], [0.001, 5.134, 15.204], [3.078, 5.133, 15.204], [3.079, 1.89, 15.883], [0.002, 1.89, 15.883], [3.079, 3.97, 16.513], [0.002, 3.97, 16.513], [4.617, 0.194, 16.872], [1.54, 0.193, 16.872], [1.54, 2.862, 17.75], [-1.537, 2.862, 17.751], [0.002, 1.303, 18.102], [3.079, 1.304, 18.102], [3.078, 4.554, 18.746], [0.002, 4.554, 18.745], [3.079, 2.473, 19.394], [0.002, 2.473, 19.392], [4.619, 0.918, 19.746], [1.541, 0.918, 19.746], [1.543, 3.582, 20.624], [-1.536, 3.582, 20.624], [3.079, 5.138, 20.975], [0.002, 5.134, 20.974], [3.078, 1.885, 21.623], [0.002, 1.889, 21.614], [3.08, 3.968, 22.266], [0.003, 3.969, 22.272], [4.616, 0.192, 22.623], [1.543, 0.192, 22.624], [1.548, 2.849, 23.474], [-1.542, 2.85, 23.475], [0.002, 1.29, 23.841], [3.08, 1.289, 23.873]]}}], "notes_on_the_results": {"notes": ["the search could add or remove atoms at the chemical potentials given, as if from a reservoir, and the interface energy includes what that gained; had the two crystals been their only source, with pure elements left over, the same cells would give 2.95 J/m², or less if those elements reacted in turn"]}, "run_times": ["structure search with the learned potential PET-MAD, 2 runs (117 to 130 atoms): 650 to 1,036 s each on 16 vCPUs (AMD EPYC).", "r²SCAN relaxation in our DFT code (130 atoms): 366 s on 16 vCPUs (Intel Xeon).", "r²SCAN single point in our DFT code (130 atoms): 447 s on 16 vCPUs (AMD EPYC)."]}